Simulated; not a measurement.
{"formula": "LaZn3As3", "space_group": "Pnma", "property": "point defect", "of": {"defect": "O on As's site", "site": ["As", "4c", 0.4139, 0.25, 0.382]}, "method": {"name": "HSE06 supercell at one k-point, with the atoms held where r²SCAN left them after a search in PBEsol, and corrected for its size", "program": "VASP 6.6.1, with our DFT code for the band gap and the permittivities, and pydefect 0.10.1 for the correction"}, "notes": ["Charges from +1 to −3 were calculated, in a supercell of 84 atoms whose images lie 11.6 Å apart. There, at one mean-value k-point, away from Γ, VASP relaxed 21 defect structures with PBEsol, and then, with r²SCAN, the best at each charge that the defect held. A relaxation stops, often at its first step in the second functional, once it is predicted to gain under 4 meV more in the first or 8 meV in the second, and that gain is counted. One that runs out of steps may have up to 50 meV left. The size correction (after Kumagai and Oba) uses a static permittivity of 23 to 32 by axis, from our DFT code's perturbation theory with r²SCAN. That functional gives this crystal a direct gap of only 0.50 eV, so the permittivity is a rough one, from a coarse k-mesh that avoids the points of high symmetry. Of three sites it is on the one that is lowest at a charge of +1, by 1.06 and 1.23 eV in PBEsol. Its other charges were started only there, and on another site its levels may differ.", "Only the nearest neighbours are listed, so longer bonds may be left out.", "A shallow level's depth isn't the hybrid's own, since the model takes its mass and permittivity from the study in r²SCAN."], "caution": "Some of these results are doubtful; see the notes after them.", "values": {"host_band_gap_eV": 0.44, "stable_charges": [1, 0], "transition_levels": [{"charges": "+1/0", "above_valence_band_eV": 0.44, "below_conduction_band_eV": 0.0, "kind": "shallow donor"}]}, "structure": {"cell": {"a": 12.613, "b": 4.1, "c": 11.563}, "sites": [["La", "4c", 0.1622, 0.25, 0.0602], ["Zn", "4c", 0.0511, 0.25, 0.7655], ["Zn", "4c", 0.2211, 0.25, 0.3485], ["Zn", "4c", 0.4339, 0.25, 0.9643], ["As", "4c", 0.138, 0.25, 0.5664], ["As", "4c", 0.3543, 0.25, 0.7634], ["As", "4c", 0.4139, 0.25, 0.382]], "relaxed_in": "r²SCAN", "starting_structure": "a measured one from the Crystallography Open Database"}, "ground_state": {"method": "r²SCAN", "program": "our DFT code", "energy_above_hull_meV_per_atom": 0, "magnetic_order": "none"}, "notes_on_the_results": {"notes": ["VASP then ran HSE06 on four of the defect's structures and on the perfect cell, with the atoms held. Those are the states that were stable in r²SCAN or might become so, and the hybrid hasn't tested any other charge. The valence-band top is the perfect cell's highest level, moved by r²SCAN's step from its k-point to the true top, and the gap of 0.4 eV is HSE06's by our DFT code.", "As the Fermi level rises through the gap, the defect's charge goes from +1 to 0. (+1/0) is shallow: no deeper state of its electron was found, and a hydrogen-like model with a calculated band mass of 0.35 free-electron masses binds it by under 0.01 eV. No negative state was found to be stable in the gap (though the crossing (+1/−1) lies only 0.17 eV inside the conduction band).", "Counting from the valence-band top, the study from r²SCAN's energies, in the same gap, has (+1/0) shallow, under 0.01 eV from the conduction-band bottom by a hydrogen-like model.", "At a charge of +1, it has 1 Zn at 1.97 Å and 2 La at 2.28 Å, where As had 3 Zn at 2.46 to 2.49 Å and 3 La at 3.06 to 3.20 Å (of which 1 La is now 4.06 Å away and 2 Zn are now 3.70 Å away), and lies 1.0 Å off the site.", "In HSE06 some of the charge is in a band at a charge of 0, so that state is left out.", "Much of the conduction-band bottom lies on La, whose 4f levels r²SCAN misplaces, so the defect's levels are less sure than usual.", "These further numbers aren't settled. A state at a charge of 0 isn't counted, since some of the charge is in a band. If it is counted, then by HSE06's own states, at +1, 0, −1 and −2, (+1/0) lies 0.44 eV inside the conduction band. The energy of so spread an electron depends on the cell. At its one k-point, the perfect crystal's lowest empty level lies 0.56 eV above the conduction-band bottom, and the electron gains up to 0.07 eV by exchange with itself.", "Another form of this crystal is 3 meV per atom lower, so this one may be unstable to a distortion that this supercell can't hold.", "The remaining notes are on the crystal's structure and ground state.", "In r²SCAN, a gap as narrow as this crystal's is often half the real one, or less."], "on_the_method": {"known_error": "Twenty donors' levels were 0.13 eV from measured ones on average, but the eight deeper than 0.1 eV were 0.3 off and the worst 1.2."}}, "run_times": {"this_property": ["Our DFT code, r²SCAN single point (28 atoms, 20 k-points): 16 s on 4 vCPUs (Intel Xeon 6975P-C).", "Our DFT code, HSE06 single point with band energies (28 atoms, 24 k-points, bands at 1 k-point): 7.1 min on 32 vCPUs (Intel Xeon).", "Our DFT code, r²SCAN single point with band energies (28 atoms, 32 k-points, bands at 4 k-points): 42 s on 4 vCPUs (Intel Xeon).", "Our DFT code, r²SCAN DFPT permittivity and Born charges with their ground state (28 atoms, 12 k-points): 12 min on 16 vCPUs (Intel Xeon).", "Our DFT code, r²SCAN DFPT Γ-point phonons with their ground state (28 atoms, 12 k-points): 39 min on 16 vCPUs (Intel Xeon).", "pydefect, finite-size charge corrections, 25 runs: 2 to 3 s each on 4 vCPUs, summing to 57 s.", "Its runs, timed or not, include those on the perfect crystal, and the semilocal search for the defect's structures."]}}